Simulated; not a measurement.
{"formula": "MnFe2Co3", "space_group": "P4/mmm", "property": "magnetic ground state among collinear orders", "method": {"name": "r²SCAN", "program": "dft", "known_error": "On metals of V to Ni other than oxides and halides in our tests, it told rightly whether a magnet has a net moment or is an antiferromagnet in 82 of 96, made strong magnets' net moments 14% too large on average, and gave moments to 13 of 22 that have no magnetic order. Its competing phases and elements may have used one too. Put on one zero, their energies agreed within 0.13 meV per atom in nine of ten, but about one magnetic run in fifty ended in another state."}, "notes": ["The moments are spins alone, and a site's is that within a sphere whose radius is about 0.4 of its atom's shortest bond.", "A label such as Co1 counts that element's sites, in the structure's order.", "The polarisation is averaged over about 0.1 eV.", "Moments that are too large can reverse the polarisation's sign, as they do in iron.", "r²SCAN puts the magnetic metals Cr, Fe and Co too low in energy beside many of their compounds, so one that has been made can seem unstable, most of all where that element is among its competing phases.", "In our tests r²SCAN made most magnetic metals' net moments too large, a few by over half. A weak moment can be several times too large, and even a large one may not be real."], "caution": "Some of these results are doubtful; see the notes after them.", "values": {"magnetic_order": "ferromagnetic", "kind_of_order_is_decided_in_this_method": true, "net_moment_μB_per_formula_unit": 14.01, "magnetisation_T": 2.36, "site_moments_μB": {"Mn": 3.34, "Fe": 3.0, "Co1": 1.86, "Co2": 1.77}, "spin_polarisation_at_fermi_level_percent": 78, "list_of_orders": [{"order": "parallel spins", "energy_meV_per_magnetic_atom": 0}, {"order": "Fe and Co opposed to Mn (spins opposed in none of the Co2–Fe pairs at 2.42 Å, all of the Co2–Mn pairs at 2.51 Å, none of the Co1–Co2 pairs at 2.78 Å and all of the Fe–Mn pairs at 2.85 Å)", "energy_meV_per_magnetic_atom": 194}, {"order": "spins opposed in all of the Fe–Mn pairs at 2.85 Å (1.9 μB on only 1/3 of the Co)", "energy_meV_per_magnetic_atom": 299}]}, "structure": {"cell": {"a": 2.841, "c": 8.556}, "sites": [["Mn", "1a", 0, 0, 0], ["Fe", "2g", 0, 0, 0.3335], ["Co", "1d", 0.5, 0.5, 0.5], ["Co", "2h", 0.5, 0.5, 0.1752]], "relaxed_in": "r²SCAN", "starting_structure": "a calculated one from the Alexandria database"}, "ground_state": {"method": "r²SCAN", "program": "dft", "energy_above_hull_meV_per_atom": 2}, "notes_on_the_results": {"notes": ["By their coarse meshes of k-points, the list's energies can be several meV off.", "This is the lowest state found from 25 collinear starts. The list's distances and energies, per Mn or Fe or Co atom, are from rougher runs with fewer k-points, on the structure relaxed from parallel spins. With the two compared states relaxed and with the full k-points, the best other state lies 183 meV per Mn or Fe or Co atom higher. The list leaves out further states, from +329 up."]}}